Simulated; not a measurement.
{"formula": "C6H8N10S2Zn", "space_group": "P-1", "property": "refractive index and optical absorption", "method": {"name": "r²SCAN+rVV10 by independent particles, moved to HSE06's gap, without excitons, local fields, phonons or spin–orbit coupling", "program": "dft", "known_error": "In our tests on three crystals of molecules or rare-gas atoms the refractive index was 6 to 9% too high, partly because their relaxed cells are denser than the measured ones."}, "notes": ["Local fields, which are strong in a molecule or a molecular ion, would lower the index most along its bonds, and can halve the birefringence.", "The onsets rest on HSE06's gap, which is too narrow in such crystals, and leave out excitons, which lower a real edge and so take back much of that error, or reverse it. In our two tests, that gap lay 0.3 and 0.4 eV above the measured edge of absorption.", "Coordinates of k are in the reciprocal axes of the conventional cell.", "The remaining notes are on the crystal's structure and ground state.", "r²SCAN makes azides too stable beside N₂. So an azide can seem stable though the real one would release energy by giving off N₂.", "In a crystal of molecules, the gap in r²SCAN+rVV10 was typically 35 to 45% narrower than by G₀W₀ in our tests."], "values": {"refractive_index_at_long_wavelengths": 1.84, "electronic_permittivity": 3.39, "refractive_index_at_589_nm": 1.89, "refractive_index_at_589_nm_by_polarisation": {"at 34° from a": 1.7, "at 23° from b": 1.96, "at 25° from c": 2.0}, "birefringence_at_long_wavelengths": 0.265, "birefringence_at_589_nm": 0.294, "abbe_number": 24, "onset_of_direct_absorption_at_1_per_μm_eV": 4.47, "onset_above_band_gap_eV": 0.01, "onset_of_direct_absorption_at_10_per_μm_eV": 4.51, "direct_absorption_at_589_nm_per_μm": 0, "efficiency_of_an_ideal_solar_cell_0.5_μm_thick_by_direct_absorption_percent": 0.0}, "structure": {"cell": {"a": 7.843, "b": 8.174, "c": 9.951, "alpha": 95.28, "beta": 99.31, "gamma": 98.97}, "sites": [["Zn", "2i", 0.2174, 0.2946, 0.2818], ["C", "2i", 0.0904, 0.6979, 0.9326], ["C", "2i", 0.1051, 0.9472, 0.8547], ["C", "2i", 0.1665, 0.6224, 0.4053], ["C", "2i", 0.1978, 0.7415, 0.5139], ["C", "2i", 0.2349, 0.7771, 0.0209], ["C", "2i", 0.2889, 0.4765, 0.5631], ["N", "2i", 0.0152, 0.7926, 0.8395], ["N", "2i", 0.0678, 0.0627, 0.7733], ["N", "2i", 0.2168, 0.4723, 0.4319], ["N", "2i", 0.2894, 0.1002, 0.3645], ["N", "2i", 0.3152, 0.3596, 0.9234], ["N", "2i", 0.3293, 0.3898, 0.0409], ["N", "2i", 0.346, 0.3485, 0.6186], ["N", "2i", 0.3468, 0.4264, 0.1615], ["N", "2i", 0.3989, 0.0234, 0.334], ["N", "2i", 0.4973, 0.0532, 0.6921], ["H", "2i", 0.0515, 0.9604, 0.2893], ["H", "2i", 0.0338, 0.5676, 0.9257], ["H", "2i", 0.1369, 0.1802, 0.7981], ["H", "2i", 0.1086, 0.6358, 0.3013], ["H", "2i", 0.175, 0.8685, 0.5186], ["H", "2i", 0.318, 0.7288, 0.0995], ["H", "2i", 0.3485, 0.2425, 0.5578], ["H", "2i", 0.4116, 0.3653, 0.7163], ["S", "2i", 0.2974, 0.6671, 0.6585], ["S", "2i", 0.2834, 0.9821, 0.9884]], "relaxed_in": "r²SCAN+rVV10", "starting_structure": "a measured one from the Crystallography Open Database"}, "ground_state": {"method": "r²SCAN+rVV10", "program": "dft", "energy_above_hull_meV_per_atom": 295, "magnetic_order": "none"}, "notes_on_the_results": {"notes": ["Every transition is moved up by 0.82 eV, which makes the least direct gap 4.47 eV, as in HSE06. That is also its band gap, to within 0.02 eV.", "The transition across r²SCAN+rVV10's least direct gap, at a point near k = (0.02, −0.23, 0.18), is weak: its Kane energy 2|p|²/m is 0.44 eV, as a mean over polarisations. The first transition at that point whose mean Kane energy is 1 eV or more lies 0.67 eV higher. But absorption is strong just above that gap, so the transition across the least direct gap doesn't describe the edge.", "Some polarisation reaches 1 per μm at 4.47 eV, and at 4.75 eV all of them do, a spread of 0.29 eV. The first polarisation lies at 49° from b and the last at 31° from a, 88° apart.", "Up to 11 eV, the mean ε₂, smoothed by 0.1 eV, has peaks of 2.4 at 5.1 eV, 5.9 at 6.8 eV and 2.3 at 8.0 eV.", "The remaining notes are on the crystal's structure and ground state.", "Its volume ends 7% smaller than in the measured structure from which it began. The calculation leaves out thermal and zero-point expansion."]}, "run_times": {"this_property": ["HSE06 single point with band energies (54 atoms, 12 k-points, bands at 7 k-points): 59 s on 32 vCPUs (Intel Xeon).", "r²SCAN+rVV10 single point with independent-particle optics (54 atoms, 30 k-points, 248 bands, k·p interpolation between the k-points): 79 s on 16 vCPUs (Intel Xeon).", "r²SCAN+rVV10 single point with independent-particle optics (54 atoms, 30 k-points, 1 k-point for the optics, 86 empty bands): 54 s on 16 vCPUs (Intel Xeon).", "Together these used 67 vCPU-minutes."]}}